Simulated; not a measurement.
{"formula": "Al2Si2O7", "space_group": "C2/m", "property": "point defect", "of": {"defect": "interstitial H"}, "method": {"name": "r²SCAN supercell at one k-point, searched from several starting structures in PBEsol, corrected for its size, and set against HSE06's band edges", "program": "VASP 6.6.1, with our DFT code for the band edges and the permittivity, and pydefect 0.10.1 for the correction", "known_error": "Hydrogen's levels were 0.07 eV from measured ones on average in eight semiconductors, though in wide gaps it came out deep where a shallow state is also seen; formation energies were 0.5 eV off for Schottky and Frenkel pairs, nearly all in halides, and a like calculation of neutral oxygen vacancies was 0.8 eV off."}, "notes": ["Charges from +1 to −1 were calculated, in a supercell of 88 atoms whose images lie 9.7 Å apart. There, at one mean-value k-point, away from Γ, VASP relaxed eleven defect structures with PBEsol, and then, with r²SCAN, the best at each charge that the defect held. A relaxation stops, often at its first step in the second functional, once it is predicted to gain under 4 meV more in the first or 8 meV in the second, and that gain is counted. One that runs out of steps may have up to 50 meV left. The size correction (after Kumagai and Oba) uses a static permittivity of 7.7 to 18.7 by axis.", "Only its likeliest places were calculated, so a lower one may have been missed. Only the nearest neighbours are listed, so longer bonds may be left out. HSE06 often makes so wide a gap too narrow, by a few tenths of an eV or, in the widest, by over 2 eV, so levels may lie further from one edge or both than is given, and one just inside the true gap may be missed. The edges' error also passes into the formation energies of charged states, and of those with a shallow or localised carrier.", "The remaining notes are on the crystal's structure and ground state.", "The gap in r²SCAN is typically 20 to 30% too narrow, by our tests."], "caution": "Some of these results are doubtful; see the notes after them.", "structure": {"cell": {"a": 6.014, "b": 7.963, "c": 4.63, "beta": 104.07}, "sites": [["Al", "4g", 0, 0.3137, 0], ["Si", "4i", 0.233, 0, 0.4004], ["O", "2c", 0, 0, 0.5], ["O", "4i", 0.413, 0, 0.7333], ["O", "8j", 0.2307, 0.1702, 0.2038]], "relaxed_in": "r²SCAN", "starting_structure": "a calculated one from the Open Quantum Materials Database"}, "values": {"host_band_gap_eV": 7.29, "stable_charges": [1, -1], "transition_levels": [{"charges": "+1/-1", "above_valence_band_eV": 4.92, "below_conduction_band_eV": 2.38}], "formation_energy_with_fermi_level_at_valence_band_top_eV": {"+1": -2.9, "-1": 6.95}, "formation_energy_with_fermi_level_in_mid_gap_eV": 0.75, "growth_for_these_energies": {"favours_the_defect": "most", "chemical_potentials_from_elements_at_0_K_eV": {"H": -0.71}, "in_equilibrium_with": ["H₂ gas at 1000 K and 1 bar"]}}, "ground_state": {"method": "r²SCAN", "program": "our DFT code", "energy_above_hull_meV_per_atom": 81, "magnetic_order": "none"}, "notes_on_the_results": {"notes": ["The perfect crystal gains by a distortion that a defect or a carrier set off in another calculation, so it is probably unstable at 0 K, and these numbers are for the undistorted form.", "Aligned by the mean electrostatic potential, HSE06's valence-band top lies 0.89 eV below r²SCAN's, and its conduction-band bottom 0.18 eV above r²SCAN's, whose gap is 6.23 eV with the supercell's settings. Unless it is said below, a deep level stays put while those edges move, so its depth changes by that edge's shift.", "The level (+1/−1) takes more than one electron at once (negative U), and there the charge 0 lies 0.62 eV higher with its electron self-trapped (and its self-interaction taken out).", "At a charge of +1, it has 1 O at 1.08 Å, and 3 O atoms have moved 0.6 to 0.8 Å off their sites. At a charge of −1, it has 1 Si at 1.47 Å, and one O atom has moved 1.1 Å away from it.", "These further numbers aren't settled. The distortion that traps the electron costs 3.91 eV, so that its light would peak at 1.63 eV.", "With the Fermi level at the valence-band top, the formation energy is 2.65 eV at a charge of 0. By these runs that charge is never stable.", "H₂ is taken as no richer than at 1000 K and 1 bar, and all else is at 0 K. Steam and hydrogen's other gaseous compounds are counted only as solids at 0 K, so in a crystal that hydrogen reduces easily the true formation energy is higher. With the Fermi level less than 2.90 eV above the valence-band top, or less than 0.35 eV below the conduction-band bottom, its energy is below zero, so it would form until it had pushed the Fermi level back.", "The remaining notes are on the crystal's structure and ground state.", "Another structure of this formula, one from the Materials Project in space group C2/c, lies 73 meV per atom below the crystal."]}, "run_times": {"this_property": ["Our DFT code, r²SCAN single point (11 atoms, 80 k-points): 5 s on 4 vCPUs (AMD EPYC).", "Our DFT code, HSE06 single point with band energies (11 atoms, 48 k-points, bands at 1 k-point): 17 s on 16 vCPUs (AMD EPYC).", "Our DFT code, r²SCAN single point with band energies (11 atoms, 192 k-points, bands at 4 k-points): 8 s on 4 vCPUs (AMD EPYC).", "Our DFT code, r²SCAN DFPT Γ-point phonons, permittivity and Born charges with their ground state (11 atoms, 80 k-points, further k-points of its own for the field's response): 12 s on 16 vCPUs (AMD EPYC).", "pydefect, finite-size charge corrections, 18 runs: 2 to 4 s each on 4 vCPUs, summing to 48 s.", "Its runs, timed or not, include those on the perfect crystal, and any on an element, but not those behind its hull of competing phases."]}}